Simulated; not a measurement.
{"formula": "Nb3SeBr4Cl3", "space_group": "P3m1", "property": "one free layer's structure and bands, and the energy to peel it off the crystal", "method": {"name": "r²SCAN+rVV10, with HSE06 for the gap that is marked so", "program": "dft", "known_error": "In our tests its exfoliation energies lay within the wide scatter of measurements for three crystals and 35% under the one measurement for a fourth, the gaps of 11 monolayers were on average a fifth narrower than tunnelling spectra give on a substrate (which itself narrows them), and the ionisation energies of three dichalcogenides were within 0.15 eV of the usual values on a substrate, so that with the narrow gaps their affinities came out 0.4 to 0.6 eV too large, while wide-gap BN's ionisation energy was 1.5 eV too small. Those tests were all without HSE06."}, "notes": ["A layer's two faces differ, and the crystal's layers all point one way, so the free layer's energy includes that of the field across it, which the crystal lacks.", "The layer is polar, so its ionisation energies and affinities are for its lower face and then its upper one, by the heights in its structure.", "The layer's values leave out spin–orbit coupling.", "The shortest contact between the crystal's layers is Se–Cl.", "The layer was relaxed with about 14 Å of vacuum between its images, keeping its symmetry, and wasn't tested for distortions or unstable vibrations. Its cell is converged to about 0.3% by its stress, with any steps made between relaxations in fixed cells.", "The space group and the ground state are the bulk crystal's, as are the sizes of the errors in the later notes, though their warnings about the method hold for the layer too."], "caution": "Some of these results are doubtful; see the notes after them.", "structure": {"free_layer": {"layer_group_in_its_standard_setting": "p3m1", "cell": {"a": 7.044, "b": 7.044, "gamma": 120.0}, "columns": ["element", "x", "y", "height_Å"], "atoms": [["Nb", 0.2706, 0.1353, -0.167], ["Nb", 0.8647, 0.1353, -0.167], ["Nb", 0.8647, 0.7294, -0.167], ["Se", 0.0, 0.0, 1.736], ["Br", 0.6667, 0.3333, -1.634], ["Br", 0.0044, 0.5022, 1.257], ["Br", 0.4978, 0.5022, 1.257], ["Br", 0.4978, 0.9956, 1.257], ["Cl", 0.164, 0.328, -1.736], ["Cl", 0.164, 0.836, -1.736], ["Cl", 0.672, 0.836, -1.736]], "relaxed_in": "r²SCAN+rVV10"}, "bulk_crystal": {"cell": {"a": 7.044, "c": 6.299}, "sites": [["Nb", "3d", 0.1354, 0.8646, 0], ["Se", "1a", 0, 0, 0.3005], ["Br", "1b", "1/3", "2/3", 0.7678], ["Br", "3d", 0.5019, 0.4981, 0.2288], ["Cl", "3d", 0.8349, 0.1651, 0.7537]], "relaxed_in": "r²SCAN+rVV10", "starting_structure": "a calculated one, made by putting other elements into a structure from the Materials Project or the Crystallography Open Database and relaxing it with the learned potential PET-OMat"}}, "values": {"exfoliation_energy_meV_per_Å2": 15.6, "exfoliation_energy_meV_per_atom": 61, "layer_band_gap_eV": 1.06, "layer_gap_is_direct": true, "layer_valence_top_at": "M", "layer_conduction_bottom_at": "M", "layer_band_gap_hse06_eV": 1.74, "layer_ionisation_energy_eV": [5.46, 5.94], "layer_electron_affinity_eV": [4.4, 4.88], "layer_step_in_vacuum_level_eV": 0.48, "layer_magnetic_order": "none", "layer_thickness_between_outermost_nuclei_Å": 3.47, "layer_strain_when_freed_percent": 0.0, "layer_spacing_in_the_crystal_Å": 6.3, "shortest_contact_between_layers_Å": 3.49}, "ground_state": {"method": "r²SCAN+rVV10", "program": "dft", "energy_above_hull_meV_per_atom": 0, "magnetic_order": "none"}, "notes_on_the_results": {"notes": ["Where the edges lie is less sure than the gap, since other valleys may come close.", "In HSE06, by the DFT code, at the same positions and without spin–orbit coupling or a dipole correction, the layer's gap is 1.74 eV, direct or nearly so. The crystal's gap in HSE06 is 1.65 eV.", "The remaining notes are on the crystal's structure and ground state.", "At its size, the gap in r²SCAN+rVV10 is typically 20 to 40% too narrow, by our tests, and can be under half the real one."]}, "run_times": {"this_property": ["r²SCAN+rVV10 single point, 6 runs (11 atoms): from 16 s to 44 s (both of those: 150 k-points) on 4 vCPUs (Intel Xeon), summing to 2.5 min.", "r²SCAN+rVV10 single point, 3 runs (11 atoms, 150 k-points): 5 to 21 s each on 16 vCPUs, summing to 42 s.", "r²SCAN+rVV10 relaxation in a fixed cell, 2 runs (11 atoms, 25 k-points, cell with vacuum, 5 steps): 10 to 11 s each on 16 vCPUs (Intel Xeon).", "r²SCAN+rVV10 single point with band energies, 2 runs (11 atoms, 16 k-points, cell with vacuum): 26 s (bands at 14 k-points) and 32 s (bands at 10 k-points) on 4 vCPUs (Intel Xeon).", "HSE06 single point with band energies (11 atoms, 36 k-points, bands at 1 k-point, cell with vacuum): 32 s on 32 vCPUs (Intel Xeon).", "HSE06 single point (11 atoms, 80 k-points): 10 s on 16 vCPUs (AMD EPYC).", "Together these used 50 vCPU-minutes."]}}